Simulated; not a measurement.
{"formula": "Fe3Ga", "space_group": "Fm-3m", "property": "magnetic moments under pressure", "method": {"name": "r²SCAN, from cells of slightly less and more volume with the shape and atoms relaxed, at 0 K", "program": "dft", "known_error": "In our tests of r²SCAN on three strongly magnetic metals, the net moment's fall with pressure was within 12% of the measured one in two of them, but three times too small in YFe₂, and in 29 crystals whose d ln m/d ln V was 1 or more, another meta-GGA found no magnetic order in half, and typically differed by a factor of two in the rest."}, "notes": ["The remaining notes are on the crystal's structure and ground state.", "A real form can lie above another if it is made at high pressure or temperature. DFT can also misrank two forms, as r²SCAN puts rutile above anatase, and hcp Co above bcc.", "r²SCAN puts the magnetic metals Cr, Fe and Co too low in energy beside many of their compounds, so one that has been made can seem unstable, most of all where that element is among its competing phases.", "r²SCAN can give a metal moments that are too large, or that the real one lacks, and can choose the wrong order."], "caution": "Some of these results are doubtful; see the notes after them.", "structure": {"cell": {"a": 5.794}, "sites": [["Fe", "4a", 0, 0, 0], ["Fe", "8c", 0.25, 0.25, 0.25], ["Ga", "4b", 0.5, 0.5, 0.5]], "relaxed_in": "r²SCAN", "starting_structure": "a calculated one from the Materials Project"}, "values": {"log_moment_slope_with_log_volume": 0.72, "hydrostatic_bulk_modulus_GPa": 154}, "ground_state": {"method": "r²SCAN", "program": "dft", "energy_above_hull_meV_per_atom": 65, "magnetic_order": "ferromagnetic"}, "notes_on_the_results": {"notes": ["With 2% less and more volume (steps of 0.02 in ln V), and the shape and atoms relaxed, in the same magnetic order, the pressure changes by +3.22 and −2.93 GPa, which is a bulk modulus of 154 GPa.", "The integral of the spin density's size, which is 2.15 μB per atom, changes by −1.45% when squeezed and by +1.43% when stretched, so d ln m/d ln V is 0.72. The net moment changes by −0.108 and +0.108 μB per formula unit.", "Its elastic constants didn't settle whether the structure is mechanically stable, and these results are for it with its symmetry kept.", "The remaining notes are on the crystal's structure and ground state.", "The crystal lies 65 meV per atom above another structure of this formula, a measured one (COD 1525358) in space group Pm-3m."]}, "run_times": {"this_property": ["r²SCAN relaxation in a fixed cell, 3 runs (4 atoms, 16×16×16 k-mesh, spin-polarised, 1 step): 8 to 13 s each on 16 vCPUs, summing to 31 s."]}}